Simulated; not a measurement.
{"formula": "NdFeGe2", "space_group": "P-1", "property": "electric field gradients and quadrupole couplings", "method": {"name": "r²SCAN", "program": "our DFT code", "known_error": "In our tests on 74 crystals, none a known magnet or with a U, 83 quadrupole couplings lay typically 10% from the measured ones, but small ones can be far off, and in four salts with nearly degenerate d orbitals Fe's Mössbauer splittings were mostly 1.6 to 3 times too large."}, "notes": ["The gradients are for atoms at rest. Vzz is the tensor's principal value of largest size. A coupling is the size of eQVzz/h, for the isotope's tabulated quadrupole moment Q (Stone, IAEA, INDC(NDS)-0833, 2021). A site's number counts its element's sites in the structure's order.", "The gradients are those of the magnetic state, whose order, uneven filling of the orbitals or slight distortion can give a site a gradient or an asymmetry that the structure's symmetry forbids. Where it makes a site's atoms differ, the largest is given. An NQR line leaves out the hyperfine field of that order, which would split it.", "In our tests on five metals of lanthanides with 4f in the core, each relaxed in both codes, our DFT code's and VASP's gradients at atoms other than the lanthanide and Pt differed by up to a quarter, and small ones and their asymmetries by more.", "Any hyperfine field from the 4f moments of Nd is left out.", "The remaining notes are on the crystal's structure and ground state.", "Nd is calculated as trivalent, with its 4f electrons held in the core, so their moment and levels are left out. Its PAW file is pslibrary's, regenerated with an added f projector that was set by agreement with VASP.", "r²SCAN puts the magnetic metals Cr, Fe and Co too low in energy beside many of their compounds, so one that has been made can seem unstable, most of all where that element is among its competing phases.", "r²SCAN can give a metal moments that are too large, or that the real one lacks, and can choose the wrong order."], "caution": "Some of these results are doubtful; see the notes after them.", "values": {"sites": {"Nd": {"Vzz_1e21_V_per_m2": null}, "Fe": {"Vzz_1e21_V_per_m2": 3.21, "asymmetry": 0.68}, "Ge1": {"Vzz_1e21_V_per_m2": 9.48, "asymmetry": 0.78, "Vzz_axis": "along a", "isotope": "73Ge", "quadrupole_coupling_size_MHz": 44.9, "highest_NQR_line_MHz": 7.11}, "Ge2": {"Vzz_1e21_V_per_m2": -3.7, "asymmetry": 0.4, "Vzz_axis": "at 51° to its shortest bond (to Fe)", "isotope": "73Ge", "quadrupole_coupling_size_MHz": 17.5, "highest_NQR_line_MHz": 2.88}}}, "structure": {"cell": {"a": 4.273, "b": 4.418, "c": 8.465, "alpha": 104.19, "beta": 90.04, "gamma": 90.24}, "sites": [["Nd", "2i", 0.2471, 0.1197, 0.2103], ["Fe", "2i", 0.2321, 0.3699, 0.622], ["Ge", "2i", 0.248, 0.445, 0.9075], ["Ge", "2i", 0.2633, 0.7961, 0.5]], "relaxed_in": "r²SCAN", "starting_structure": "a calculated one from the Materials Project"}, "ground_state": {"method": "r²SCAN", "program": "our DFT code", "energy_above_hull_meV_per_atom": 52, "magnetic_order_without_4f_moments": "antiferromagnetic"}, "notes_on_the_results": {"notes": ["In 10²¹ V/m², Vzz comes out as +1.97 (asymmetry 0.30) at Nd. That isn't given as a value, since the 4f electrons are frozen as a round shell, which leaves out their own gradient.", "By Löwdin's projections, Ge1's p orbital along the axis of Vzz holds 0.87 electrons, and the two across it 1.06 each on average; Ge2's p orbital along the axis of Vzz holds 1.10 electrons, and the two across it 0.99 each on average. These counts move charge from anions to cations, so they compare only between sites with like neighbours, and to about 0.03 electron. In our tests an imbalance of under 0.2 electron followed the gradient poorly.", "At Fe, a coarser mesh of k-points may change the gradient by up to a quarter, or by 0.04 × 10²¹ V/m² where it is small.", "The remaining notes are on the crystal's structure and ground state.", "The crystal's relaxation began in space group Cmcm with 8 atoms in the primitive cell, and didn't keep that symmetry.", "Against the structure on which the magnetic orders were first compared, the lowest one's relaxation strains the crystal by up to 2.0% and shifts atoms by up to 0.27 Å."]}, "run_times": {"this_property": ["Our DFT code, r²SCAN single point with electric field gradients, 2 runs (16 atoms, spin-polarised): 2.0 min (320 k-points) and 4.8 min (672 k-points) on 16 vCPUs (AMD EPYC).", "Our DFT code, r²SCAN single point (16 atoms, 320 k-points, spin-polarised): 2.0 min on 16 vCPUs (AMD EPYC).", "Together these used 2.4 vCPU-hours."]}}